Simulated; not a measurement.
{"material": "amorphous Al₆₃Zr₃₇ oxide", "nominal_atomic_percent": {"Al": 23.46, "O": 62.76, "Zr": 13.78}, "how_its_cells_were_made": "The learned potential PET-MAD-S 1.6 cooled 6 melts of about 102 atoms (starting temperature 3500 to 3900 K) at 77 to 85 K/ps, with its pressure corrected to DFT's, to 45% of their starting temperature, and then to 300 K in a few ps. VASP, in r²SCAN+rVV10 without spin, then relaxed each glass's atoms and volume at 0 K. Springs kept the hot anions from pairing. So fast a quench leaves more disorder than a real glass has, and the composition may really crystallise or unmix.", "cell": "Number 5 of 6. One cell's values scatter about the glass's.", "atoms_in_the_cell": {"Al": 24, "O": 64, "Zr": 14}, "structure": {"method": "A learned potential's quench, last relaxed in r²SCAN+rVV10 by our DFT code.", "cubic_cell_side_angstrom": 10.557, "positions_angstrom": {"Al": [[4.08, 3.41, 0.57], [5.3, 8.65, 10.23], [1.85, 1.38, 0.62], [9.94, 10.17, 1.53], [2.21, 1.28, 8.14], [5.46, 6.31, 3.01], [1.26, 4.23, 1.85], [7.58, 5.12, 0.83], [3.83, 2.03, 3.33], [4.65, 6.48, 5.56], [2.12, 4.33, 4.82], [10.21, 10.37, 7.51], [6.08, 0.17, 1.58], [6.07, 8.86, 4.03], [7.74, 1.0, 7.43], [2.19, 6.71, 2.98], [4.93, 1.73, 6.24], [8.44, 7.5, 2.66], [6.6, 3.18, 2.28], [1.52, 9.41, 10.01], [0.35, 7.5, 8.36], [10.24, 6.63, 0.81], [0.95, 1.58, 3.64], [1.97, 5.8, 7.1]], "O": [[2.88, 2.54, 10.19], [1.01, 4.52, 6.12], [1.29, 7.06, 1.49], [7.07, 1.36, 2.36], [6.72, 7.62, 2.86], [2.99, 5.32, 8.68], [0.53, 5.67, 8.34], [9.57, 1.42, 7.9], [2.09, 8.2, 3.83], [6.57, 8.45, 5.79], [4.7, 7.66, 4.26], [7.99, 2.03, 6.0], [1.18, 2.52, 2.11], [0.01, 9.3, 8.92], [6.25, 5.06, 1.94], [7.51, 3.31, 3.81], [3.71, 9.51, 6.19], [0.21, 4.88, 0.58], [3.78, 1.64, 7.56], [3.13, 0.98, 2.0], [1.12, 10.09, 1.1], [7.89, 3.37, 0.9], [3.79, 6.48, 2.23], [0.37, 2.19, 10.37], [6.02, 0.54, 7.05], [9.51, 3.81, 8.86], [9.0, 0.2, 0.12], [10.33, 2.19, 4.82], [1.49, 7.55, 6.87], [5.1, 9.9, 2.85], [5.73, 5.39, 4.62], [8.37, 9.88, 7.71], [6.67, 9.37, 0.58], [7.24, 1.72, 8.98], [5.25, 1.2, 0.44], [8.89, 4.55, 6.37], [9.16, 7.39, 4.22], [7.28, 5.52, 9.72], [9.32, 7.36, 7.33], [2.5, 2.73, 4.28], [9.94, 0.68, 2.89], [5.6, 3.29, 6.8], [2.7, 4.63, 0.79], [1.37, 0.19, 7.09], [2.23, 0.34, 9.61], [4.74, 3.09, 2.21], [4.91, 6.86, 10.09], [7.63, 9.97, 4.21], [1.51, 5.12, 3.35], [4.69, 6.99, 7.24], [6.86, 5.55, 7.25], [1.31, 2.78, 7.89], [8.78, 6.08, 1.68], [9.35, 8.51, 1.49], [9.54, 7.13, 9.79], [10.19, 9.67, 5.83], [1.9, 0.11, 4.05], [5.16, 3.71, 9.76], [3.14, 5.56, 5.62], [4.96, 1.59, 4.55], [1.77, 7.74, 9.56], [4.79, 9.91, 9.06], [3.61, 8.75, 0.68], [6.68, 8.23, 8.9]], "Zr": [[8.62, 8.44, 5.74], [3.02, 6.65, 0.17], [1.81, 9.28, 5.64], [8.34, 8.95, 9.7], [5.39, 5.44, 8.64], [7.0, 4.08, 5.66], [1.25, 3.99, 9.48], [5.21, 1.5, 9.11], [5.28, 9.02, 7.28], [8.95, 2.23, 10.08], [3.08, 9.59, 2.52], [8.32, 1.3, 4.03], [10.17, 3.03, 6.63], [8.7, 5.6, 8.21]]}}, "density": {"method": "The volume that VASP's r²SCAN+rVV10 gave after the learned potential's quench.", "known_error": "It was 4% from the measured density (root mean square) in 45 oxide glasses and dense films.", "g_per_cm3": 4.16}, "thermal_conductivity": {"method": "Calculated by the harmonic theory of Allen and Feldman, in r²SCAN+rVV10 without spin, by our plane-wave PAW DFT code. That relaxed the cell's atoms again at its volume, to 0.003 eV/Å, and found its force constants by perturbation theory, at 500 eV and Γ. They were interpolated to 4×4×4 wavevectors, with the long-ranged forces of the Born charges. A mode's diffusivity sums its couplings to the others by the heat flux, and we gave that sum's delta function a Gaussian's standard deviation of 1.3 meV, which is four spacings of the lower half of the modes. The modes have Bose–Einstein statistics, and the structure is frozen at every temperature. Anharmonicity, the long free paths of sound waves, any electrons' heat and a film's interfaces are left out.", "known_error": "It usually reads low, and it failed its check on films. For about 55 bulk oxide glasses at room temperature, it gave a median 0.8 of the measured value, and 0.65 to 1.1 for eight in ten. About a quarter of those were measured as diffusivities, which we multiplied by our own heat capacities. For 19 oxide and nitride films the median was 0.8 too, but that range was 0.5 to 1.6, and it predicted the changes between one laboratory's films no better than assuming none. In–Zn and In–Ga–Zn oxides read 0.45 to 0.75, and no oxide of Hf or Zr could be checked. Other temperatures are nearly unchecked, and the cold values can be much lower still, as Si₃N₄'s was at 100 K.", "at_300_k_w_per_m_k": 1.15, "along_x_y_and_z_at_300_k_w_per_m_k": [1.16, 1.17, 1.13], "by_temperature_w_per_m_k": {"100 K": 0.485, "150 K": 0.729, "200 K": 0.916, "250 K": 1.05, "300 K": 1.15, "400 K": 1.28, "500 K": 1.35, "600 K": 1.4}}, "dielectric_response": {"method": "Perturbation theory in r²SCAN+rVV10 by our DFT code, on a shifted 2×2×2 mesh, with the ions' part from the harmonic modes at Γ. One soft mode can dominate that part in a cell.", "known_error": "These weren't themselves checked against measurements. In 356 oxide cells both constants were a median 2% above those of a method in VASP, whose static constant erred by about 25% against measured oxides. That one was 1.6 to 1.8 times too high for five of nine films with much La or Zr, and only 0.4 to 0.6 of the four highest measured constants, those of Nb₂O₅, SrTa₂O₆, LaLuO₃ and a bismuth borate.", "electronic_dielectric_constant": 3.57, "static_dielectric_constant": 14.2, "mean_born_charges_e": {"Al": 2.91, "O": -2.14, "Zr": 4.81}}, "run_times": ["r²SCAN+rVV10 relaxation, perturbation theory with a field and Allen–Feldman sums in our DFT code (102 atoms): 448 s on 16 vCPUs (AMD EPYC)."]}